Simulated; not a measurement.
{"formula": "La2Fe2O7", "space_group": "Fd-3m", "property": "surface energy and work function", "of": {"face": "(1 1 1)", "terminations": ["3 O, with O at 0.38 Å and La3Fe at 1.07 Å beneath it as cut", "3 O, with LaFe3 at 0.39 Å beneath it as cut"]}, "method": {"name": "r²SCAN on a slab", "program": "dft", "known_error": "In our r²SCAN tests on four faces of Fe and Ni, work functions were 0.25 to 1.0 eV too low, and Fe's mean surface energy matched measurement; other magnets' are untested."}, "notes": ["The surface stress is rough: in our test on one face of a metal, it went from 0.8 to 1.9 N/m with the mesh and the thickness.", "The moments are sizes, for each element's outermost atoms, however deep those lie. Each is within a sphere whose radius is about 0.4 of its atom's shortest bond, so a change in that bond at the face changes the value by that alone.", "The cut breaks 8.5 La–O (2.23 to 2.59 Å) and 6.4 Fe–O (1.90 Å) bonds per nm², for the two new faces together.", "The slab's two sides differ, so its energy and stress are their means, and any pair of numbers is in the order of the terminations.", "The slab's atoms weren't shaken in DFT, so any distortion that orders the orbitals at the face may have been missed. In our tests with a U on six faces whose ions have a choice of orbitals, shaking lowered two surface energies, by 12 and 23%.", "The slab is bare and stoichiometric. A learned potential (PET-OMat) chose its cut and starting positions, from which r²SCAN relaxed it, with its middle held. A reconstruction may have been missed, and no other thickness was tried.", "The remaining notes are on the crystal's structure and ground state.", "Without a U, r²SCAN can turn an insulating oxide or halide with moments into a metal.", "r²SCAN can give a metal moments that are too large, or that the real one lacks, and can choose the wrong order."], "caution": "Some of these results are doubtful; see the notes after them.", "values": {"mean_surface_energy_J_per_m2": 0.6, "work_function_eV": [5.35, 4.47], "mean_tensile_surface_stress_averaged_over_directions_N_per_m": 3.1, "outer_atoms_move_out_from_slab_middle_A": [{"O": -0.31}, {"O": -0.04}], "moment_within_spheres_of_topmost_atoms_μB": [{"Fe": 2.23}, {"Fe": 3.43}], "their_moment_within_spheres_in_the_crystal_μB": [{"Fe": 3.75}, {"Fe": 3.09}]}, "structure": {"origin_choice": 2, "cell": {"a": 10.337}, "sites": [["La", "16c", 0, 0, 0], ["Fe", "16d", 0.5, 0.5, 0.5], ["O", "8a", 0.125, 0.125, 0.125], ["O", "48f", 0.4287, 0.125, 0.125]], "relaxed_in": "r²SCAN", "starting_structure": "a guess, made by putting other elements into another crystal's structure, and relaxing or resizing it with learned potentials", "slab": {"atoms": 44, "thickness_A": 11.8, "surface_cell": {"a": 7.36, "b": 7.36, "gamma": 120.0}}}, "ground_state": {"method": "r²SCAN", "program": "dft", "energy_above_hull_meV_per_atom": 97, "magnetic_order": "antiferromagnetic"}, "notes_on_the_results": {"notes": ["The slab was started in the crystal's magnetic order, and no other was tried at the face. Some Fe atoms near a face lost over 1.5 μB. That may be real, but the run may also have settled in a higher state, which would make its values false.", "In r²SCAN+U (U = 2.5 eV on Fe) the crystal is a metal. Here it's relaxed and cut without the U, which our slabs keep only for closed shells, or for magnets with a clear gap. The slab's d or f electrons may still have settled in other orbitals than the crystal's, which isn't checked directly.", "Another cut of this face gives 0.54 J/m², as the mean of its two sides.", "The remaining notes are on the crystal's structure and ground state.", "The Fe ions lie on a symmetry axis and, by a rough count from the net moment, may have their d level partly filled, and no run started from a Jahn–Teller distortion that alternates from ion to ion. So r²SCAN could have missed a gap that needs such a distortion, or an order of the orbitals or charges.", "In its magnetic order, a distortion strains the crystal by up to 1.5% and shifts atoms by up to 0.06 Å, which is averaged out in the structure that is given."]}, "run_times": {"this_property": ["The learned potential PET-OMat, first guess at the structure, which DFT may not use (44 atoms): 8 s on 4 vCPUs (AMD EPYC).", "The learned potential PET-OMat, screening and relaxations of candidate slabs, 6 runs: from 6 s (at most 96 atoms) to 3.7 min (at most 96 atoms, 2 faces) on 16 vCPUs (AMD EPYC), summing to 9.8 min.", "r²SCAN relaxation in a fixed cell, 3 runs (spin-polarised, cell with vacuum): from 42 s (44 atoms, 25 k-points, 8 steps) to 21 min (132 atoms, 9 k-points, 10 steps) on 16 vCPUs, summing to 23 min.", "r²SCAN relaxation in a fixed cell, 2 runs (132 atoms, 15 k-points, spin-polarised, cell with vacuum): 9.2 min (8 steps) and 14 min (11 steps) on 32 vCPUs (Intel Xeon).", "r²SCAN single point, 3 runs (44 atoms, spin-polarised): from 52 s (64 k-points, cell with vacuum) to 5.8 min (384 k-points) on 16 vCPUs, summing to 7.7 min.", "r²SCAN single point, 5 runs (spin-polarised): from 4.6 min (44 atoms, 448 k-points) to 17 min (132 atoms, 25 k-points, cell with vacuum) on 32 vCPUs (Intel Xeon), summing to 48 min.", "r²SCAN single point with band energies (132 atoms, 25 k-points, bands at 14 k-points, spin-polarised, cell with vacuum): 14 min on 32 vCPUs (Intel Xeon).", "Together these used 56 vCPU-hours.", "These runs were for 5 cuts of its faces together."]}}